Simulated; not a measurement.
{"material": "amorphous SiO₂/largely crystalline HfO₂ with an oxide layer of 75% Gd and 25% V", "family": "dipole layers between amorphous silica and largely crystalline hafnia", "design": {"dopant": "V", "codopant": "Gd", "share": 75}, "added_cations_1e14_per_cm2": {"Gd": 5.44, "V": 1.81}, "method": "Learned potentials made this structure. NEP89 quenched the two films, and PET-MAD relaxed them, and then, with every mass set to 25 u, melted the middle of the stack at 5000 K, held it at 3200 K for 4.5 ps, cooled it to 1400 K in 9 ps and then to 100 K, and relaxed it. r²SCAN in VASP at 420 eV (PAW, Γ point, dipole correction) then relaxed it for up to 12 steps, towards 0.12 eV/Å. Atoms tagged 0 stayed where the potentials put them, and those tagged 2 moved as one body. A threshold shift is the vacuum step of a blank, which is the same stack with a layer of HfO₂, less this stack's. The learned potential is poor for open 4f shells, so it melted Y in place of Gd, and only the DFT relaxation tells the two apart. There Gd is trivalent, with its 4f electrons held in the core, so their levels are left out of the gap. Our DFT code has no PAW file of Eu, Gd or Yb with 4f in the core, so VASP calculated these cells. The undoped ones are our DFT code's.", "check_against_measurements": "This method missed its check: for six elements, differences between mean shifts were 0.32 V off, where 0.25 was allowed and predicting no change gives 0.44. That supports a large change's direction, and not its size. The other quantities are unchecked. Measured with Gd alone, in other stacks: about −0.35 V from a cap of unknown dose, though +0.11 V without the gate's silicon overlayer (Caraveo-Frescas et al., Applied Physics Letters, 2012). No measured shift was compared for V.", "limits": "There is no silicon channel, gate metal or fixed charge, and the layer was put at the interface by hand. The potentials have no explicit long-range electrostatics. PET-MAD's energies favour large dipoles more than r²SCAN's do, so it probably exaggerates differences between layers. The slab's free faces can set its gap. The melt's height is fixed by an assumed volume for each oxide, which the added thickness mostly repeats.", "note": "This is one small glass. Its step scatters from glass to glass by 0.6 to 1.2 V, depending on the layer, so only the mean of many is a prediction. A state's shares are of its weight inside VASP's PAW spheres, and another division would give other shares.", "zero_of_the_shifts": "The blank only adds HfO₂ to HfO₂, which should shift nothing, yet its vacuum step lies 0.26 ± 0.05 V from that of the stack with no layer, for an unknown cause. So the zero of these shifts is unsure by about that much, and those from the blank were mostly more negative than the measured ones.", "threshold_shift_of_all_cells_V": {"mean": -0.349, "standard_error": 0.066, "cells": 128, "mean_from_the_stack_with_no_layer": -0.084}, "r2SCAN": {"vacuum_step_hafnia_less_silica_eV": -1.195, "slab_gap_eV": 2.853, "highest_filled_state_shares": {"O": 0.94, "Si": 0.0, "Hf": 0.06, "Gd": 0.0, "V": 0.0}, "lowest_empty_state_shares": {"O": 0.17, "Si": 0.0, "Hf": 0.04, "Gd": 0.01, "V": 0.77}, "threshold_shift_V": -0.495, "largest_force_left_eV_per_angstrom": 0.102, "dopants": {"Gd": {"effective_coordination_number": 5.36, "oxygen_bond_angstrom": 2.313, "share_of_its_oxygens_on_Si": 0.26, "share_of_its_oxygens_on_Hf": 0.59}, "V": {"effective_coordination_number": 3.86, "oxygen_bond_angstrom": 1.751, "share_of_its_oxygens_on_Si": 0.0, "share_of_its_oxygens_on_Hf": 0.56}}, "Si_O_Si_bridges": 45, "oxygens_on_one_Si": 6, "O_O_bonds": 0}, "structure_from_the_learned_potentials": {"cell_angstrom": [10.5, 10.5, 29.0], "elements": "O O O O O O O O O Si O O Si Si O Si Si Si O O O O O O O Si O O O O O Si O O O O O O O O O O Si Si Si O Si O O O Si O O O Si Si O O Si Si Si O Si O Si Si O O Si O Si Si O Hf O O O O O O O Hf Hf O O O Hf Hf O Hf O O O Hf Hf O Hf O O O Hf O O O O O O Hf O O O O Hf O O Hf O Hf Hf O O O O Hf O Hf O O O O O Hf O Hf Hf O Hf Hf O Hf O Hf O O O Gd O O O O O O O O O O V Gd O Gd V Gd O Gd O Gd", "tags": "1001000100101011101011011101100011011110001100100000001011101111101100002221211212211121211222111111121212112122211111221221121112222212212221221111111111111111111111", "positions_angstrom": [[2.362, 2.311, 10.262], [7.977, 2.748, 6.648], [0.426, 9.484, 7.231], [1.943, 8.789, 12.397], [2.584, 2.646, 5.521], [4.185, 0.449, 5.982], [9.515, 9.741, 5.044], [1.679, 5.494, 9.708], [2.039, 4.202, 7.547], [7.746, 1.691, 7.844], [10.331, 10.268, 12.3], [6.371, 1.012, 7.387], [2.512, 0.993, 9.282], [0.568, 9.525, 5.604], [6.506, 3.75, 12.711], [5.314, 5.146, 9.483], [1.623, 6.351, 11.088], [9.56, 9.828, 8.018], [6.468, 10.07, 9.957], [1.297, 8.131, 5.107], [8.688, 6.39, 9.748], [4.048, 0.55, 9.425], [8.597, 4.931, 5.407], [8.658, 8.241, 11.63], [7.556, 1.961, 9.457], [2.524, 2.335, 11.891], [0.085, 3.268, 6.019], [2.057, 4.665, 14.745], [5.634, 6.416, 10.446], [8.351, 9.051, 7.263], [9.152, 0.88, 7.848], [5.559, 10.349, 6.64], [3.895, 2.902, 12.491], [3.175, 6.644, 11.448], [2.138, 6.81, 7.282], [1.55, 10.374, 10.065], [9.53, 9.116, 9.454], [5.789, 1.608, 11.402], [0.501, 7.464, 10.673], [9.245, 4.48, 7.991], [2.243, 1.184, 7.673], [7.773, 6.522, 7.358], [9.445, 7.724, 10.308], [4.616, 7.399, 11.288], [9.147, 3.828, 6.482], [1.614, 5.299, 5.224], [5.37, 3.121, 11.799], [8.038, 7.598, 5.021], [1.598, 0.23, 5.271], [6.657, 4.666, 8.618], [1.607, 3.85, 6.029], [4.051, 5.562, 8.541], [10.165, 6.702, 6.387], [6.602, 9.758, 5.5], [7.002, 0.943, 10.616], [1.216, 6.734, 5.947], [1.337, 3.089, 12.691], [5.256, 7.912, 12.657], [4.99, 9.736, 9.402], [2.69, 1.112, 6.104], [0.975, 4.495, 13.56], [3.331, 0.7, 15.69], [8.763, 9.655, 12.41], [4.262, 8.626, 10.277], [1.37, 10.085, 11.67], [8.066, 5.465, 8.538], [4.98, 3.892, 10.423], [8.065, 0.464, 11.734], [8.619, 6.443, 5.985], [5.19, 9.317, 7.872], [2.451, 5.576, 8.295], [8.099, 9.102, 5.651], [5.57, 3.952, 22.162], [4.101, 7.453, 23.549], [2.805, 2.206, 23.924], [6.856, 5.782, 20.386], [5.247, 9.202, 23.974], [8.548, 10.165, 17.004], [4.363, 4.452, 19.226], [8.1, 3.954, 21.972], [6.903, 5.151, 18.096], [6.687, 5.702, 22.452], [1.436, 2.205, 22.449], [3.334, 1.638, 19.299], [1.532, 5.385, 20.089], [1.97, 3.651, 17.858], [1.438, 9.204, 22.447], [2.294, 1.483, 17.282], [10.498, 2.202, 23.976], [3.425, 9.984, 19.818], [8.98, 9.336, 19.872], [2.806, 9.207, 23.921], [2.804, 5.708, 23.923], [4.1, 0.452, 23.552], [8.045, 4.11, 19.598], [4.904, 6.518, 17.19], [2.492, 3.734, 19.836], [6.443, 1.339, 17.414], [5.894, 4.732, 15.449], [6.636, 2.705, 20.171], [10.369, 0.441, 20.004], [2.851, 7.454, 21.964], [8.378, 5.18, 15.917], [5.245, 5.702, 23.974], [0.533, 0.753, 18.172], [8.055, 5.705, 23.928], [5.444, 0.154, 19.469], [5.261, 2.16, 18.836], [0.32, 3.955, 22.162], [9.518, 7.288, 17.915], [0.322, 7.455, 22.161], [10.499, 9.204, 23.974], [9.351, 7.454, 23.554], [6.831, 8.067, 18.96], [8.64, 1.204, 19.123], [5.335, 6.357, 19.152], [9.276, 3.535, 18.064], [1.641, 8.401, 14.338], [4.099, 3.952, 23.552], [8.101, 0.454, 21.97], [9.41, 5.532, 19.891], [8.057, 2.206, 23.929], [8.102, 7.453, 21.97], [3.512, 8.078, 17.201], [1.065, 2.204, 20.402], [6.688, 2.204, 22.454], [4.1, 8.049, 19.294], [2.842, 9.939, 17.931], [1.455, 9.57, 20.323], [2.85, 0.454, 21.966], [5.572, 0.454, 22.162], [9.353, 0.452, 23.553], [0.322, 0.454, 22.158], [1.436, 5.706, 22.448], [8.56, 7.374, 19.704], [5.247, 2.203, 23.979], [6.688, 9.204, 22.452], [7.347, 10.15, 18.575], [5.574, 7.453, 22.161], [9.35, 3.953, 23.556], [8.056, 9.206, 23.927], [9.431, 1.67, 17.154], [2.848, 3.954, 21.968], [10.498, 5.704, 23.977], [5.774, 0.698, 14.621], [9.261, 8.374, 15.845], [0.548, 9.868, 15.026], [8.194, 9.365, 13.892], [5.287, 9.588, 16.594], [4.263, 2.511, 16.987], [0.759, 2.034, 16.099], [2.242, 6.546, 17.289], [9.982, 3.979, 13.92], [0.276, 7.187, 14.881], [1.02, 5.643, 12.409], [8.782, 1.869, 15.226], [5.043, 0.759, 16.089], [3.426, 4.736, 16.427], [7.084, 7.422, 15.723], [0.194, 1.462, 14.149], [6.885, 5.757, 16.352], [0.337, 5.492, 18.125], [3.435, 8.191, 15.2], [7.874, 3.652, 14.358], [2.15, 0.824, 12.433], [5.944, 8.832, 14.428]]}, "structure_after_r2SCAN": {"cell_angstrom": [10.5, 10.5, 29.0], "elements": "O O O O O O O O O Si O O Si Si O Si Si Si O O O O O O O Si O O O O O Si O O O O O O O O O O Si Si Si O Si O O O Si O O O Si Si O O Si Si Si O Si O Si Si O O Si O Si Si O Hf O O O O O O O Hf Hf O O O Hf Hf O Hf O O O Hf Hf O Hf O O O Hf O O O O O O Hf O O O O Hf O O Hf O Hf Hf O O O O Hf O Hf O O O O O Hf O Hf Hf O Hf Hf O Hf O Hf O O O Gd O O O O O O O O O O V Gd O Gd V Gd O Gd O Gd", "tags": "1001000100101011101011011101100011011110001100100000001011101111101100002221211212211121211222111111121212112122211111221221121112222212212221221111111111111111111111", "positions_angstrom": [[2.321, 2.351, 10.241], [7.977, 2.748, 6.648], [0.426, 9.484, 7.231], [1.949, 8.834, 12.368], [2.584, 2.646, 5.521], [4.185, 0.449, 5.982], [9.515, 9.741, 5.044], [1.658, 5.531, 9.69], [2.039, 4.202, 7.547], [7.746, 1.691, 7.844], [10.327, 10.259, 12.244], [6.371, 1.012, 7.387], [2.5, 1.026, 9.278], [0.568, 9.525, 5.604], [6.401, 3.921, 12.642], [5.308, 5.141, 9.474], [1.607, 6.406, 11.056], [9.56, 9.828, 8.018], [6.43, 10.118, 9.976], [1.297, 8.131, 5.107], [8.683, 6.396, 9.749], [4.035, 0.574, 9.438], [8.597, 4.931, 5.407], [8.629, 8.266, 11.622], [7.529, 2.019, 9.433], [2.467, 2.389, 11.874], [0.085, 3.268, 6.019], [1.998, 4.849, 14.681], [5.615, 6.395, 10.464], [8.351, 9.051, 7.263], [9.152, 0.88, 7.848], [5.559, 10.349, 6.64], [3.849, 2.937, 12.46], [3.158, 6.663, 11.434], [2.138, 6.81, 7.282], [1.533, 10.402, 10.03], [9.499, 9.133, 9.453], [5.816, 1.66, 11.449], [0.492, 7.522, 10.637], [9.245, 4.48, 7.991], [2.243, 1.184, 7.673], [7.773, 6.522, 7.358], [9.425, 7.741, 10.303], [4.6, 7.41, 11.273], [9.147, 3.828, 6.482], [1.614, 5.299, 5.224], [5.317, 3.168, 11.774], [8.038, 7.598, 5.021], [1.598, 0.23, 5.271], [6.657, 4.666, 8.618], [1.607, 3.85, 6.029], [4.051, 5.562, 8.541], [10.165, 6.702, 6.387], [6.602, 9.758, 5.5], [6.983, 1.004, 10.59], [1.216, 6.734, 5.947], [1.297, 3.166, 12.681], [5.233, 7.973, 12.622], [4.968, 9.754, 9.397], [2.69, 1.112, 6.104], [0.923, 4.598, 13.513], [3.214, 1.052, 15.576], [8.748, 9.719, 12.329], [4.25, 8.616, 10.236], [1.362, 10.121, 11.633], [8.066, 5.465, 8.538], [4.934, 3.858, 10.357], [8.141, 0.545, 11.607], [8.619, 6.443, 5.985], [5.19, 9.317, 7.872], [2.451, 5.576, 8.295], [8.099, 9.102, 5.651], [5.426, 4.331, 22.006], [3.956, 7.832, 23.393], [2.661, 2.585, 23.768], [6.725, 6.148, 20.255], [5.103, 9.581, 23.818], [8.436, 10.51, 16.922], [4.222, 4.853, 19.059], [7.956, 4.333, 21.816], [6.807, 5.536, 17.991], [6.543, 6.081, 22.296], [1.292, 2.584, 22.293], [3.216, 2.004, 19.202], [1.402, 5.742, 19.936], [1.842, 3.968, 17.726], [1.293, 9.583, 22.291], [2.15, 1.841, 17.148], [10.354, 2.581, 23.82], [3.288, 10.381, 19.689], [8.858, 9.696, 19.76], [2.662, 9.586, 23.765], [2.66, 6.087, 23.767], [3.956, 0.831, 23.396], [7.924, 4.475, 19.483], [4.816, 6.914, 17.095], [2.367, 4.101, 19.69], [6.332, 1.697, 17.316], [5.788, 5.072, 15.381], [6.504, 3.07, 20.036], [10.24, 0.801, 19.883], [2.706, 7.833, 21.808], [8.306, 5.62, 15.797], [5.101, 6.081, 23.818], [0.417, 1.134, 18.078], [7.911, 6.084, 23.772], [5.326, 0.509, 19.345], [5.137, 2.5, 18.725], [0.176, 4.334, 22.006], [9.396, 7.674, 17.836], [0.177, 7.834, 22.005], [10.355, 9.583, 23.818], [9.207, 7.833, 23.398], [6.711, 8.437, 18.866], [8.519, 1.566, 19.017], [5.216, 6.76, 19.04], [9.118, 3.879, 17.928], [1.567, 8.616, 14.316], [3.955, 4.33, 23.396], [7.956, 0.833, 21.814], [9.268, 5.893, 19.759], [7.913, 2.585, 23.773], [7.958, 7.832, 21.814], [3.421, 8.458, 17.116], [0.935, 2.589, 20.266], [6.544, 2.583, 22.298], [3.981, 8.434, 19.184], [2.715, 10.313, 17.812], [1.327, 9.948, 20.184], [2.706, 0.833, 21.81], [5.428, 0.833, 22.006], [9.209, 0.832, 23.397], [0.178, 0.833, 22.002], [1.292, 6.084, 22.292], [8.432, 7.741, 19.611], [5.103, 2.582, 23.823], [6.544, 9.582, 22.296], [7.234, 10.506, 18.478], [5.43, 7.832, 22.005], [9.206, 4.332, 23.4], [7.912, 9.585, 23.771], [9.3, 2.006, 17.067], [2.704, 4.333, 21.812], [10.354, 6.083, 23.821], [5.68, 1.019, 14.525], [9.158, 8.661, 15.775], [0.476, 10.09, 14.974], [8.129, 9.576, 13.804], [5.16, 9.946, 16.543], [4.152, 2.835, 16.885], [0.606, 2.295, 15.959], [2.148, 6.945, 17.152], [9.914, 4.13, 13.85], [0.216, 7.404, 14.864], [0.954, 5.706, 12.339], [8.602, 2.151, 15.165], [4.927, 1.114, 16.002], [3.388, 5.078, 16.354], [6.931, 7.809, 15.682], [-0.034, 1.627, 14.036], [6.777, 6.135, 16.271], [0.21, 5.864, 17.96], [3.4, 8.528, 15.107], [7.763, 3.979, 14.311], [2.109, 0.876, 12.391], [5.78, 9.14, 14.332]]}, "run_times": ["melt and quench of 2 cells with the learned potential PET-MAD, 64 runs (166 atoms): 2,123 to 7,068 s each on 4 vCPUs (AMD EPYC, Intel Xeon).", "r²SCAN relaxation in VASP, 128 runs (166 atoms): 1,186 to 7,533 s each on 16 vCPUs (AMD EPYC, Intel Xeon).", "HSE06 single point in VASP, 4 runs (166 atoms): 1,596 to 2,105 s each on 16 vCPUs (AMD EPYC)."]}